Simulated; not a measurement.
{"material": "amorphous SiO₂/largely crystalline HfO₂ with an oxide layer of B", "family": "dipole layers between amorphous silica and largely crystalline hafnia", "design": {"dopant": "B", "codopant": null, "share": 50}, "added_cations_1e14_per_cm2": {"B": 7.26}, "method": "Learned potentials made this structure. NEP89 quenched the two films, and PET-MAD relaxed them, and then, with every mass set to 25 u, melted the middle of the stack at 5000 K, held it at 3200 K for 4.5 ps, cooled it to 1400 K in 9 ps and then to 100 K, and relaxed it. r²SCAN at 500 eV (PAW, Γ point, dipole correction) then relaxed it for up to 12 steps, towards 0.12 eV/Å. Atoms tagged 0 stayed where the potentials put them, and those tagged 2 moved as one body. A threshold shift is the vacuum step of a blank, which is the same stack with a layer of HfO₂, less this stack's.", "check_against_measurements": "This method missed its check: for six elements, differences between mean shifts were 0.32 V off, where 0.25 was allowed and predicting no change gives 0.44. That supports a large change's direction, and not its size. The other quantities are unchecked. No measured shift was compared for B.", "limits": "There is no silicon channel, gate metal or fixed charge, and the layer was put at the interface by hand. The potentials have no explicit long-range electrostatics. PET-MAD's energies favour large dipoles more than r²SCAN's do, so it probably exaggerates differences between layers. The slab's free faces can set its gap.", "note": "This is one small glass. Its step scatters by about 0.8 V from glass to glass, so only the mean of many is a prediction. A state's shares are as the DFT code divides it among the atoms, and another division would give other shares.", "caution": "Some of these results are doubtful; see the notes after them.", "zero_of_the_shifts": "The blank only adds HfO₂ to HfO₂, which should shift nothing, yet its vacuum step lies 0.26 ± 0.05 V from that of the stack with no layer, for an unknown cause. So the zero of these shifts is unsure by about that much, and those from the blank were mostly more negative than the measured ones. This layer's mean shift is negative from the blank and positive from the stack with no layer, so the calculation doesn't show which way it moves a threshold.", "threshold_shift_of_all_cells_V": {"mean": -0.07, "standard_error": 0.08, "cells": 127, "mean_from_the_stack_with_no_layer": 0.189}, "r2SCAN": {"vacuum_step_hafnia_less_silica_eV": -0.955, "slab_gap_eV": 4.472, "highest_filled_state_shares": {"O": 0.95, "Si": 0.0, "Hf": 0.05, "B": 0.0}, "lowest_empty_state_shares": {"O": 0.4, "Si": 0.0, "Hf": 0.59, "B": 0.0}, "threshold_shift_V": -0.705, "largest_force_left_eV_per_angstrom": 0.091, "dopants": {"B": {"effective_coordination_number": 2.99, "oxygen_bond_angstrom": 1.373, "share_of_its_oxygens_on_Si": 0.45, "share_of_its_oxygens_on_Hf": 0.45}}, "Si_O_Si_bridges": 41, "oxygens_on_one_Si": 14, "O_O_bonds": 0}, "structure_from_the_learned_potentials": {"cell_angstrom": [10.5, 10.5, 29.0], "elements": "O O O O O O Si O O O O Si O Si O O O O O O Si Si O O O Si O O Si Si O O Si O O O Si Si O O O Si O Si O Si O O O O O Si Si Si O O Si Si O Si O Si O Si O O O Si O O O Si O Hf Hf O O Hf O Hf Hf O O Hf O O Hf O O O O O Hf Hf Hf O O O O O O Hf O Hf O O O Hf O Hf O Hf Hf Hf O O Hf O O O O O O Hf O O O O O O O O Hf O O O Hf Hf O O Hf Hf O O B O B O O B O B O B O O O O B O O B B O", "tags": "01110010100100101010101110010100001011001011010001100111001001001101110112221122112222222111111122212222122211122111112121111222112112212122211111111111111111111111", "positions_angstrom": [[5.513, 0.102, 5.69], [9.673, 1.104, 10.206], [0.335, 6.43, 12.239], [4.84, 7.392, 10.907], [1.048, 9.253, 6.454], [4.401, 6.578, 8.578], [4.312, 3.476, 9.821], [0.268, 1.223, 5.649], [7.014, 1.712, 12.25], [9.171, 1.807, 7.635], [7.974, 6.078, 5.521], [4.381, 6.064, 11.741], [6.774, 4.021, 6.499], [9.333, 6.546, 8.262], [0.433, 0.289, 12.566], [2.059, 8.61, 8.767], [8.468, 10.057, 11.859], [5.366, 3.629, 8.581], [9.351, 7.006, 9.806], [2.837, 3.448, 9.14], [5.544, 7.355, 9.423], [8.251, 4.642, 6.299], [4.486, 4.741, 10.823], [7.725, 6.654, 12.176], [5.413, 5.786, 13.008], [6.03, 10.327, 8.704], [4.247, 4.987, 6.536], [6.497, 0.221, 10.171], [10.263, 1.562, 8.787], [1.773, 9.206, 10.226], [8.074, 7.434, 7.708], [4.642, 2.486, 6.282], [9.298, 1.867, 6.015], [9.106, 3.44, 5.577], [2.785, 0.826, 12.812], [2.879, 0.58, 6.189], [6.969, 0.192, 11.715], [1.737, 7.204, 12.596], [4.71, 0.629, 8.163], [7.489, 8.835, 5.594], [5.985, 10.218, 14.755], [4.408, 0.924, 6.573], [0.165, 9.335, 10.417], [2.885, 1.384, 11.282], [7.22, 0.104, 7.65], [4.214, 3.675, 16.444], [5.75, 8.758, 8.467], [9.016, 5.047, 7.688], [2.831, 7.26, 6.633], [1.691, 2.49, 11.201], [2.593, 0.099, 10.34], [1.318, 0.357, 6.569], [1.547, 7.996, 7.36], [1.454, 3.534, 9.979], [2.981, 6.152, 12.529], [1.136, 4.996, 10.58], [7.268, 7.373, 6.274], [4.265, 6.544, 6.956], [7.323, 5.828, 14.658], [5.257, 3.793, 6.968], [1.049, 0.831, 8.106], [7.038, 5.533, 13.107], [5.643, 7.14, 6.314], [7.098, 10.354, 6.038], [4.269, 2.135, 10.801], [2.184, 8.292, 11.487], [0.276, 7.023, 7.642], [9.939, 10.456, 11.323], [2.809, 3.847, 15.621], [0.254, 3.09, 9.05], [8.124, 0.929, 5.377], [8.236, 6.241, 10.703], [5.671, 9.869, 20.01], [0.373, 1.861, 23.192], [0.374, 7.116, 23.191], [5.626, 3.014, 23.614], [1.568, 7.853, 14.05], [5.085, 6.642, 15.121], [9.127, 8.265, 23.615], [9.124, 9.701, 22.087], [0.243, 10.46, 19.419], [5.831, 7.664, 16.534], [2.118, 8.263, 23.617], [7.373, 7.117, 23.196], [7.373, 0.611, 21.606], [3.873, 0.611, 21.604], [2.124, 4.45, 22.094], [5.624, 8.265, 23.623], [9.124, 5.823, 23.564], [7.3, 4.001, 12.667], [5.607, 4.857, 20.017], [0.398, 8.506, 18.789], [6.327, 1.086, 16.068], [2.516, 8.49, 18.188], [7.268, 0.858, 19.536], [7.887, 2.247, 16.691], [7.377, 3.338, 21.799], [3.874, 5.863, 21.609], [0.377, 5.854, 21.611], [3.238, 6.18, 15.585], [0.375, 3.328, 21.802], [3.873, 7.114, 23.195], [5.621, 0.573, 23.561], [2.122, 9.698, 22.086], [0.796, 3.569, 18.33], [0.373, 8.578, 21.792], [2.126, 5.821, 23.565], [5.625, 4.454, 22.09], [2.029, 6.55, 18.854], [3.981, 0.783, 19.479], [10.132, 6.091, 17.384], [5.623, 9.702, 22.092], [9.127, 4.452, 22.093], [7.346, 5.665, 19.434], [5.595, 1.907, 19.41], [1.999, 8.629, 16.293], [9.692, 2.547, 17.69], [6.862, 10.435, 17.678], [2.122, 3.01, 23.622], [7.298, 7.536, 19.01], [3.874, 3.336, 21.805], [4.277, 7.442, 18.807], [2.256, 4.276, 20.007], [3.802, 5.545, 19.398], [9.563, 4.152, 16.141], [9.122, 0.571, 23.559], [3.874, 8.585, 21.806], [0.373, 0.604, 21.608], [8.942, 9.953, 19.993], [9.208, 5.152, 19.916], [7.372, 5.864, 21.611], [5.388, 4.551, 15.705], [5.859, 8.656, 18.231], [9.124, 3.013, 23.619], [5.622, 5.823, 23.564], [2.227, 9.83, 19.874], [7.374, 1.867, 23.188], [0.115, 6.518, 19.219], [7.373, 8.585, 21.805], [2.122, 0.568, 23.558], [3.872, 1.863, 23.19], [7.467, 4.157, 15.92], [0.061, 0.814, 17.676], [7.284, 4.773, 17.696], [1.624, 0.244, 13.29], [4.728, 2.14, 16.496], [10.428, 5.227, 16.376], [5.914, 9.738, 12.45], [9.272, 4.99, 11.072], [1.804, 3.241, 19.176], [6.873, 6.395, 9.772], [2.347, 5.153, 15.589], [1.004, 5.381, 15.569], [0.066, 5.465, 11.294], [2.331, 1.982, 19.284], [4.889, 8.253, 13.96], [3.947, 4.324, 17.888], [1.676, 10.163, 14.517], [7.026, 2.724, 13.146], [4.025, 9.927, 17.963], [8.812, 2.127, 19.365], [5.577, 9.392, 13.742], [1.761, 8.868, 14.977], [6.851, 2.554, 14.486]]}, "structure_after_r2SCAN": {"cell_angstrom": [10.5, 10.5, 29.0], "elements": "O O O O O O Si O O O O Si O Si O O O O O O Si Si O O O Si O O Si Si O O Si O O O Si Si O O O Si O Si O Si O O O O O Si Si Si O O Si Si O Si O Si O Si O O O Si O O O Si O Hf Hf O O Hf O Hf Hf O O Hf O O Hf O O O O O Hf Hf Hf O O O O O O Hf O Hf O O O Hf O Hf O Hf Hf Hf O O Hf O O O O O O Hf O O O O O O O O Hf O O O Hf Hf O O Hf Hf O O B O B O O B O B O B O O O O B O O B B O", "tags": "01110010100100101010101110010100001011001011010001100111001001001101110112221122112222222111111122212222122211122111112121111222112112212122211111111111111111111111", "positions_angstrom": [[5.513, 0.102, 5.69], [9.676, 1.115, 10.207], [0.316, 6.412, 12.238], [4.816, 7.402, 10.904], [1.048, 9.253, 6.454], [4.401, 6.578, 8.578], [4.308, 3.478, 9.823], [0.268, 1.223, 5.649], [6.994, 1.746, 12.268], [9.171, 1.807, 7.635], [7.974, 6.078, 5.521], [4.357, 6.073, 11.738], [6.774, 4.021, 6.499], [9.333, 6.546, 8.262], [0.42, 0.296, 12.57], [2.059, 8.61, 8.767], [8.452, 10.091, 11.866], [5.366, 3.629, 8.581], [9.325, 7.004, 9.81], [2.837, 3.448, 9.14], [5.536, 7.356, 9.432], [8.251, 4.642, 6.299], [4.466, 4.751, 10.817], [7.736, 6.636, 12.205], [5.387, 5.791, 12.994], [6.03, 10.327, 8.704], [4.247, 4.987, 6.536], [6.488, 0.232, 10.176], [10.263, 1.562, 8.787], [1.756, 9.203, 10.227], [8.074, 7.434, 7.708], [4.642, 2.486, 6.282], [9.298, 1.867, 6.015], [9.106, 3.44, 5.577], [2.765, 0.84, 12.82], [2.879, 0.58, 6.189], [6.95, 0.224, 11.732], [1.707, 7.206, 12.6], [4.71, 0.629, 8.163], [7.489, 8.835, 5.594], [5.825, 10.236, 14.789], [4.408, 0.924, 6.573], [0.148, 9.346, 10.414], [2.877, 1.379, 11.284], [7.22, 0.104, 7.65], [4.026, 3.726, 16.486], [5.75, 8.758, 8.467], [9.016, 5.047, 7.688], [2.831, 7.26, 6.633], [1.675, 2.472, 11.182], [2.592, 0.087, 10.35], [1.318, 0.357, 6.569], [1.547, 7.996, 7.36], [1.451, 3.527, 9.972], [2.961, 6.165, 12.536], [1.13, 4.983, 10.583], [7.268, 7.373, 6.274], [4.265, 6.544, 6.956], [7.194, 5.869, 14.72], [5.257, 3.793, 6.968], [1.049, 0.831, 8.106], [7.003, 5.556, 13.157], [5.643, 7.14, 6.314], [7.098, 10.354, 6.038], [4.259, 2.139, 10.808], [2.155, 8.272, 11.473], [0.276, 7.023, 7.642], [9.927, 10.467, 11.328], [2.631, 3.9, 15.649], [0.257, 3.09, 9.034], [8.124, 0.929, 5.377], [8.223, 6.225, 10.719], [5.401, 9.854, 20.079], [0.088, 1.872, 23.277], [0.089, 7.127, 23.275], [5.341, 3.025, 23.698], [1.492, 7.876, 14.035], [4.948, 6.663, 15.114], [8.842, 8.277, 23.7], [8.84, 9.712, 22.171], [-0.044, 10.459, 19.501], [5.6, 7.688, 16.563], [1.834, 8.275, 23.701], [7.088, 7.128, 23.28], [7.088, 0.623, 21.69], [3.588, 0.623, 21.688], [1.839, 4.461, 22.178], [5.339, 8.276, 23.707], [8.839, 5.834, 23.648], [7.293, 4.02, 12.756], [5.324, 4.866, 20.097], [0.116, 8.531, 18.833], [6.123, 1.105, 16.109], [2.241, 8.506, 18.247], [7.0, 0.846, 19.614], [7.682, 2.253, 16.73], [7.092, 3.349, 21.884], [3.589, 5.874, 21.693], [0.092, 5.866, 21.695], [3.091, 6.225, 15.558], [0.09, 3.34, 21.886], [3.588, 7.125, 23.279], [5.336, 0.585, 23.645], [1.838, 9.71, 22.17], [0.546, 3.571, 18.414], [0.089, 8.59, 21.877], [1.842, 5.832, 23.65], [5.34, 4.465, 22.174], [1.753, 6.606, 19.047], [3.713, 0.772, 19.563], [9.91, 6.079, 17.53], [5.338, 9.713, 22.176], [8.842, 4.463, 22.177], [7.07, 5.646, 19.512], [5.328, 1.89, 19.487], [1.776, 8.617, 16.321], [9.458, 2.543, 17.771], [6.589, 10.446, 17.742], [1.837, 3.022, 23.706], [7.01, 7.511, 19.069], [3.589, 3.348, 21.889], [4.0, 7.444, 18.811], [2.003, 4.283, 20.083], [3.534, 5.563, 19.468], [9.383, 4.187, 16.202], [8.838, 0.582, 23.644], [3.59, 8.596, 21.89], [0.088, 0.616, 21.692], [8.658, 9.945, 20.075], [8.924, 5.163, 20.014], [7.088, 5.875, 21.696], [5.222, 4.588, 15.756], [5.596, 8.648, 18.284], [8.839, 3.024, 23.703], [5.337, 5.834, 23.648], [1.948, 9.838, 19.95], [7.089, 1.879, 23.273], [-0.162, 6.562, 19.357], [7.088, 8.597, 21.889], [1.837, 0.58, 23.642], [3.588, 1.875, 23.274], [7.291, 4.175, 15.98], [-0.163, 0.82, 17.756], [7.088, 4.732, 17.773], [1.605, 0.256, 13.301], [4.547, 2.189, 16.532], [10.242, 5.25, 16.503], [5.902, 9.771, 12.476], [9.262, 4.974, 11.057], [1.557, 3.246, 19.257], [6.858, 6.385, 9.792], [2.179, 5.212, 15.647], [0.845, 5.471, 15.743], [0.057, 5.447, 11.295], [2.095, 1.997, 19.362], [4.802, 8.266, 13.923], [3.721, 4.386, 17.921], [1.653, 10.174, 14.527], [6.961, 2.735, 13.197], [3.744, 9.929, 18.036], [8.571, 2.098, 19.431], [5.489, 9.415, 13.749], [1.647, 8.874, 14.993], [6.687, 2.561, 14.516]]}, "notes_on_the_results": {"known_limit": "The melt's height was fixed by an assumed volume for each oxide, mostly near its crystal's, so the added thickness largely repeats that input, and says little about which volumes suit a glass. Also, the blank's own HfO₂ opens about two Si–O–Si bridges a cell, and leaves about four more oxygens on one Si, so a gain in bridges against the blank needn't mean that a layer makes any. "}, "run_times": ["melt and quench of 2 cells with the learned potential PET-MAD, 64 runs (164 atoms): 2,351 to 4,803 s each on 4 vCPUs (AMD EPYC, Intel Xeon).", "r²SCAN relaxation, 128 runs (164 atoms): 96 to 655 s each on 16 vCPUs (AMD EPYC, Intel Xeon).", "HSE06 single point, 4 runs (164 atoms): 414 to 902 s each on 16 vCPUs (AMD EPYC, Intel Xeon)."]}